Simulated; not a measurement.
{"formula": "In2S3", "space_group": "R-3", "property": "phonon spectrum", "method": {"name": "harmonic phonons by finite displacements in r²SCAN", "program": "The DFT code for the forces and phonopy 4.13 for the interpolation, with our own scripts for the force constants and sums", "known_error": "In our tests of r²SCAN on insulators without moments, the highest optical frequency at Γ, without any longitudinal shift, was typically 1.3% from the measured one (91 crystals) and the entropy at 298 K 1.2% (62), with nine in ten within about 6 and 4%, but one soft polar mode was 30% too low."}, "notes": ["The force constants are from frozen waves at 4 distinct wavevectors, on a superlattice that is at least 13 Å across.", "The LO–TO splitting is from Born charges and ε∞ found by perturbation theory with r²SCAN.", "The optical frequencies at Γ are without the shift of the longitudinal modes.", "The sums over the modes are given whether or not the crystal survives to each temperature, and leave out anharmonicity and thermal expansion.", "An instability between the calculated wavevectors could be missed, as could a weak one to a uniform strain.", "The Debye temperature is that of a Debye spectrum with the same mean frequency, and can lie far from the usual one, which rests on the sound waves.", "The dispersion's lines are in the reciprocal axes of the conventional cell, and run from Γ up to the wave that doubles the primitive cell. A point with * is interpolated, which is least sure for the lowest branches, and can make a real mode imaginary. At ζ = 0 the longitudinal modes have their shift for that direction.", "Wavevectors q are in the reciprocal axes of the conventional cell."], "values": {"has_imaginary_modes": false, "highest_frequency_cm-1": 341, "optical_frequencies_at_gamma_cm-1": [64, 73, 73, 84, 119, 119, 121, 121, 131, 166, 166, 173, 173, 214, 214, 221, 224, 224, 228, 254, 263, 291, 291, 304, 318, 318, 334], "highest_longitudinal_frequency_at_gamma_cm-1": 339, "frequencies_at_zone_boundary_cm-1": {"q = (0, 0, 3/2)": [40, 40, 61, 65, 65, 83, 86, 115, 115, 127, 127, 151, 164, 164, 172, 172, 218, 227, 227, 234, 234, 236, 256, 269, 299, 299, 303, 303, 336, 337], "q = (0, 1/2, 1)": [42, 60, 67, 73, 75, 78, 84, 98, 109, 113, 137, 155, 161, 167, 187, 192, 196, 212, 214, 228, 248, 260, 260, 269, 295, 295, 307, 308, 319, 334], "q = (1/2, 0, 1/2)": [48, 62, 63, 73, 77, 79, 92, 98, 109, 122, 139, 143, 168, 171, 181, 186, 194, 203, 216, 234, 238, 241, 269, 278, 289, 298, 303, 304, 322, 341]}, "dispersion_cm-1": {"(ζ, 0, 0)": {"ζ = 0": [0, 0, 0, 64, 73, 74, 84, 119, 121, 121, 130, 131, 166, 166, 173, 178, 214, 214, 221, 224, 228, 254, 263, 291, 291, 300, 304, 318, 331, 334], "ζ = 3/4*": [45, 53, 62, 70, 71, 81, 82, 100, 108, 130, 132, 152, 163, 166, 178, 185, 208, 213, 222, 232, 243, 248, 261, 267, 290, 293, 303, 312, 328, 337], "ζ = 3/2": [42, 60, 67, 73, 75, 78, 84, 98, 109, 113, 137, 155, 161, 167, 187, 192, 196, 212, 214, 228, 248, 260, 260, 269, 295, 295, 307, 308, 319, 334]}, "(ζ, ζ, 0)": {"ζ = 0": [0, 0, 0, 64, 73, 74, 84, 119, 121, 121, 130, 131, 166, 166, 173, 178, 214, 214, 221, 224, 228, 254, 263, 291, 291, 300, 304, 318, 331, 334], "ζ = 1/3*": [52, 56, 65, 68, 73, 78, 84, 98, 114, 129, 134, 153, 164, 171, 181, 182, 196, 199, 227, 233, 242, 250, 257, 272, 288, 301, 306, 313, 317, 338], "ζ = 1/2": [42, 60, 67, 73, 75, 78, 84, 98, 109, 113, 137, 155, 161, 167, 187, 192, 196, 212, 214, 228, 248, 260, 260, 269, 295, 295, 307, 308, 319, 334]}, "(0, 0, ζ)": {"ζ = 0": [0, 0, 0, 64, 73, 73, 84, 119, 119, 121, 121, 166, 166, 166, 173, 173, 214, 214, 221, 224, 224, 239, 261, 263, 291, 291, 318, 318, 334, 339], "ζ = 3/4*": [27, 27, 57, 63, 69, 69, 84, 115, 115, 126, 126, 160, 166, 166, 172, 172, 219, 220, 220, 230, 230, 238, 257, 267, 291, 291, 314, 314, 335, 338], "ζ = 3/2": [40, 40, 61, 65, 65, 83, 86, 115, 115, 127, 127, 151, 164, 164, 172, 172, 218, 227, 227, 234, 234, 236, 256, 269, 299, 299, 303, 303, 336, 337]}}, "density_of_states": {"bin_width_cm-1": 20, "percent_of_modes": [0, 1, 5, 12, 6, 5, 6, 4, 8, 6, 6, 7, 7, 4, 7, 8, 6, 0]}, "mean_frequency_cm-1": 184, "mean_frequency_by_element_cm-1": {"In": 114, "S": 231}, "debye_temperature_of_the_mean_frequency_K": 354, "widest_gap_cm-1": 0, "zero_point_energy_meV_per_atom": 34.3, "vibrational_free_energy_meV_per_atom": {"50 K": 34, "100 K": 30, "200 K": 11, "298 K": -18, "600 K": -149, "1000 K": -382}, "vibrational_entropy_J_per_K_mol_atoms": {"50 K": 3.9, "100 K": 11.2, "200 K": 23.8, "298 K": 32.7, "600 K": 49.4, "1000 K": 62.0}, "isochoric_heat_capacity_J_per_K_mol_atoms": {"50 K": 6.9, "100 K": 14.6, "200 K": 21.1, "298 K": 23.1, "600 K": 24.5, "1000 K": 24.8}, "isochoric_specific_heat_at_298_K_J_per_g_K": 0.354, "mean_on_site_force_constant_N_per_m": {"In": 115, "S": 111}, "rms_displacement_along_one_axis_at_298_K_Å": {"In": 0.104, "S": 0.099}, "rms_displacement_along_one_axis_at_0_K_Å": {"In": 0.041, "S": 0.052}, "rms_displacement_by_axis_at_298_K_Å": {"In": {"c": 0.114, "perpendicular to c": 0.098}, "S": {"c": 0.108, "perpendicular to c": 0.095}}}, "measured": ["Measured on In2S3 (I41/amd): heat capacity 118 J/(mol K), or 23.6 J/(K·mol of atoms) (298.15 K, evaluated compilation).", "Measured on In2S3 (I41/amd): heat capacity 118 J/(mol K) (298.15 K).", "Measured on In2S3 (beta, I41/amd): highest zone-centre phonon 368 cm⁻¹ (300 K, Raman).", "Measured on In2S3 (tetragonal defect spinel, I41/amd): highest zone-centre phonon 367 cm⁻¹ (Raman scattering).", "Measured on In2S3 (I41/amd): standard entropy 164 J/(mol K) (298 K).", "Measured on In2S3 (I41/amd): standard entropy 163.6 J/(mol K), or 32.72 J/(K·mol of atoms) (298.15 K).", "Measured on In2S3 (I41/amd): standard entropy 39.1 cal/(mol K) (298 K)."], "structure": {"cell": {"a": 6.56, "c": 18.599}, "sites": [["In", "3a", 0, 0, 0], ["In", "3b", 0, 0, 0.5], ["In", "6c", 0, 0, 0.1847], ["S", "18f", 0.0136, 0.3612, 0.7557]], "relaxed_in": "r²SCAN", "starting_structure": "a calculated one from the Open Quantum Materials Database"}, "ground_state": {"method": "r²SCAN", "program": "dft", "energy_above_hull_meV_per_atom": 43, "magnetic_order": "none"}, "notes_on_the_results": {"notes": ["The zone's boundary is listed only where a wave doubles the cell. The softest mode there has 73% of its kinetic energy on In and 27% on S, and moves the atoms mostly perpendicular to c. In moves furthest.", "The spectrum has no gap wider than 6 cm⁻¹.", "The remaining notes are on the crystal's structure and ground state.", "The crystal lies 43 meV per atom above another structure of this formula, a measured one (COD 4000813) in space group I4_1/amd.", "At its size, the gap in r²SCAN is typically 20 to 40% too narrow, by our tests, and can be under half the real one."]}, "run_times": {"this_property": ["r²SCAN single point, 13 runs (10 atoms, 128 k-points): 15 to 36 s each on 4 vCPUs (Intel Xeon), summing to 7.2 min.", "r²SCAN single point, 38 runs (20 atoms, 64 k-points): 7 to 33 s each on 16 vCPUs, summing to 12 min.", "r²SCAN DFPT permittivity and Born charges with their ground state (10 atoms, 100 k-points, 6×6×6 k-mesh for the density and further k-points of its own for the field's response): 20 s on 16 vCPUs (AMD EPYC).", "phonopy, phonon spectrum and thermal properties from given force constants (10 atoms): 3 s on 4 vCPUs (Intel Xeon).", "phonopy, phonon density of states from given force constants (10 atoms): 2 s on 4 vCPUs (AMD EPYC).", "phonopy, phonon dispersion from given force constants (10 atoms): 2 s on 4 vCPUs (AMD EPYC).", "Together these used 3.7 vCPU-hours."]}}